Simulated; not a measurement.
{"formula": "Cr2AlB2", "space_group": "Cmmm", "property": "phonon spectrum", "method": {"name": "harmonic phonons by finite displacements in r²SCAN", "program": "The DFT code for the forces and phonopy 4.13 for the interpolation, with our own scripts for the force constants and sums", "known_error": "Our tests against measurement had no spectrum whose electrons changed their state."}, "notes": ["Wavevectors q are in the reciprocal axes of the conventional cell. After ≡ comes the shortest equivalent one.", "The remaining notes are on the crystal's structure and ground state.", "r²SCAN can give a metal moments that are too large, or that the real one lacks, and can choose the wrong order."], "caution": "Some of these results are doubtful; see the notes after them.", "structure": {"cell": {"a": 2.917, "b": 10.998, "c": 2.928}, "sites": [["Cr", "4i", 0, 0.1478, 0], ["Al", "2c", 0.5, 0, 0.5], ["B", "4j", 0, 0.2945, 0.5]], "relaxed_in": "r²SCAN", "starting_structure": "a calculated one from the Materials Project"}, "values": {"has_imaginary_modes": null, "highest_frequency_cm-1": null, "mean_frequency_cm-1": null, "zero_point_energy_meV_per_atom": null, "vibrational_entropy_J_per_K_mol_atoms": null, "isochoric_heat_capacity_J_per_K_mol_atoms": null}, "ground_state": {"method": "r²SCAN", "program": "dft", "energy_above_hull_meV_per_atom": 0, "magnetic_order": "antiferromagnetic"}, "notes_on_the_results": {"notes": ["The spectrum isn't settled, since shifts of the atoms by about 0.003 Å changed the energy or the moments by more than harmonic forces allow.", "So the following numbers, which the forces give all the same, don't count as values. They may be far off, and show neither that the crystal is stable nor that it would distort. They were found by frozen waves at 16 distinct wavevectors, interpolated by phonopy from a superlattice that is at least 11 Å across. Its magnetic state has less symmetry than its space group, as has any distortion that comes with it, which can split modes, and where it makes two kinds of one named point, the softer is listed. The lowest mode is 1019i cm⁻¹ at q = (1/2, 1/2, 1/2).", "At Γ the optical modes are at 276, 283, 288, 293, 343, 392, 532, 538, 577, 614, 696 and 879 cm⁻¹. The whole spectrum's top is 942 cm⁻¹.", "On the zone's boundary, where a wave doubles the cell, the lowest mode at each point is 1019i cm⁻¹ at q = (1/2, 1/2, 1/2), 759i cm⁻¹ at q = (0, 0, 1/2), 696i cm⁻¹ at q = (1, 0, 1/2) ≡ (0, 1, 1/2), 267i cm⁻¹ at q = (1/2, 1/2, 0) and 133 cm⁻¹ at q = (1, 0, 0) ≡ (0, 1, 0).", "With every imaginary mode, which is 6.7% of all, taken as a real one of the same size, the sums over the zone give a mean frequency of 438 cm⁻¹, a zero-point energy of 81.4 meV per atom, and at 298 K an entropy of 14.0 and a heat capacity of 17.3 J/(K·mol of atoms)."]}, "run_times": {"this_property": ["r²SCAN single point, 101 runs (spin-polarised): from 15 s (10 atoms, 1,152 k-points) to 17 min (40 atoms, 288 k-points) on 16 vCPUs (AMD EPYC), summing to 6.3 h.", "phonopy, phonon spectrum and thermal properties from given force constants (5 atoms): 2 s on 4 vCPUs (AMD EPYC).", "Together these used 101 vCPU-hours."]}}